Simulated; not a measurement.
{"title": "The residual resistivity of Al (fcc) with Ti on sites of Al, 2.9 for each 100 of all its sites", "composition, at.%": {"Al": 97.1, "Ti": 2.9}, "the perfect crystal": "Al (fcc), Fm-3m (225)", "series": ["The residual resistivity of Al (fcc) with Ti on sites of Al", "The residual resistivity of Al (fcc) with defects, about 3 for each 100 of all the crystal's sites", "The residual resistivity of metals with Ti on sites of the host, about 3 for each 100 of all the crystal's sites"], "method": "The Kubo–Greenwood formula, summed by our own script on the levels and velocities of plane-wave PAW DFT in VASP 6.6.1, in r²SCAN, PBEsol and LDA, all on structures that PBEsol relaxed at 400 eV on 2×2×2 k-points. Each method has one self-consistent run on each cell, on 8 other inequivalent k-points, at 400 eV, with a Gaussian smearing of 0.1 eV and the PBE PAW datasets Al and Ti_pv. The runs have no spin, and no moments were tried. A periodic cell conducts perfectly by itself, so each one's conductivity, as a mean over directions, was summed with an added scattering rate η of 0.1 to 0.5 eV (a Lorentzian's half width), and fitted to 1/(ρ + aη) + cη. The result is the cells' mean ρ, and the extrapolation is our own. The atoms are at rest, so it leaves out phonons, as well as grain boundaries, surfaces, spin–orbit coupling and localisation beyond the cell.", "structures found by": "Three supercells of different shapes each had 208 Al sites. In each, 6 random Al atoms were replaced by Ti. Each cell was shaken and relaxed on the learned potential PET-MAD, and PBEsol then relaxed its atoms and its cell. The disorder is frozen in, and wasn't annealed. We didn't calculate whether the crystal would hold so much, or would hold it in this form, so a real film may instead have other defects, clusters or a second phase.", "our tests": "We compared about 680 of our results with about 3 defects for each 100 sites, in PBEsol, with the dilute limit by another method and program, which they needn't match exactly. In hosts with ample carriers, about 530 defects with no spin gave a median of 0.99 times that limit, with four fifths between 0.78 and 1.22 times, and all between 0.3 and 2.5. Another 70 weak scatterers, whose limit is under 5 µΩ·cm, gave 0.8 to 2.3 times, and 34 that were run with spin 0.2 to 1.9. In semimetals and other hosts with few carriers, 46 gave 0.1 to 3.3 times. That leaves out the cases that we call unresolved and ten whose guests lay in another place, and no larger amount was compared. The functionals share these errors, so their spread is no bound on them.", "lab check": "This method narrowly passed its lab check on crystals. r²SCAN (or PBEsol, for three with moments) was off by a factor of 1.32 on average, where our limit for passing is 1.35, against the measured residual resistivities of 21 crystals with 2 to 26% of vacancies or solutes. It gave 0.6 to 1.3 times the measured value, but 3.5 times for one nitride whose perfect crystal is unstable. It put in the right order all ten pairs that differ only in amount, and whose measured values differ by over 20%. None had interstitials or exchanged atoms, and none was of NiAl, TiN, Ru, Mo, Rh or Ir.", "results": {"r²SCAN": {"the residual resistivity, in µΩ·cm": 14.3, "the same from each cell alone, µΩ·cm": [14.2, 14.0, 14.5], "the same from η of 0.2 to 0.6 eV, µΩ·cm": 15.1, "the same for the perfect crystal, which should give zero, µΩ·cm": 0.0, "states at the Fermi level, per eV and atom": 0.41, "the perfect crystal's states there": 0.41}, "PBEsol": {"the residual resistivity, in µΩ·cm": 14.1, "the same from each cell alone, µΩ·cm": [14.2, 13.7, 14.6], "the same from η of 0.2 to 0.6 eV, µΩ·cm": 15.0, "the same for the perfect crystal, which should give zero, µΩ·cm": 0.1, "states at the Fermi level, per eV and atom": 0.43, "the perfect crystal's states there": 0.43}, "LDA": {"the residual resistivity, in µΩ·cm": 14.1, "the same from each cell alone, µΩ·cm": [14.1, 13.6, 14.6], "the same from η of 0.2 to 0.6 eV, µΩ·cm": 14.9, "the same for the perfect crystal, which should give zero, µΩ·cm": 0.1, "states at the Fermi level, per eV and atom": 0.43, "the perfect crystal's states there": 0.42}}, "the methods' range, as % of their mean": 1, "the resistivity over the number of defects for each 100 of all the sites, µΩ·cm": {"r²SCAN": 5.0, "PBEsol": 4.9, "LDA": 4.9}, "each element's rough share of the states at the Fermi level within the atoms' spheres, in r²SCAN, %": {"Al": 72, "Ti": 28}, "the relaxed cells, in PBEsol": {"density, g/cm³": 2.83, "the perfect crystal's density, g/cm³": 2.76, "swelling over the perfect crystal with as many sites, % by volume (unsure by 0.5 points or more)": -0.3, "the largest principal strain of any cell against the perfect crystal, at equal volumes, % (unsure by up to 2 points)": 0.5, "rms move of the atoms from their sites, Å": 0.03, "shortest and typical distance from an atom of the first element to the nearest of the second, Å": {"Ti–Ti": [2.8, 4.43], "Ti–Al": [2.76, 2.78], "Al–Al": [2.72, 2.81]}}, "the first cell": {"vectors, Å": [[4.035, -10.017, 10.03], [4.016, -8.03, -12.044], [14.065, 6.003, 0.016]], "atoms, Å": [["Al", 18.02, -4.02, -10.05], ["Al", 18.07, -6.01, -8.06], ["Al", 18.09, -8.02, -6.03], ["Al", 16.08, -12.02, -4.01], ["Al", 18.08, -10.03, -4.02], ["Al", 20.11, -8.03, -4.02], ["Al", 16.07, -14.09, -2.02], ["Al", 18.06, -12.05, -2.01], ["Al", 20.09, -10.03, -2.02], ["Al", 12.0, -6.05, -10.0], ["Al", 14.06, -4.07, -10.03], ["Al", 16.02, -2.0, -10.05], ["Al", 10.03, -10.03, -8.07], ["Al", 12.05, -8.03, -8.05], ["Al", 14.09, -6.03, -8.04], ["Al", 16.06, -4.05, -8.05], ["Al", 10.05, -12.02, -6.03], ["Al", 12.07, -10.02, -6.05], ["Al", 14.07, -8.02, -6.03], ["Al", 16.08, -6.04, -6.0], ["Al", 18.06, -4.03, -6.02], ["Al", 10.05, -14.03, -4.01], ["Al", 12.07, -12.01, -4.02], ["Al", 14.07, -10.02, -4.02], ["Al", 16.08, -8.04, -4.0], ["Al", 18.1, -6.05, -4.0], ["Al", 10.04, -16.06, -2.0], ["Al", 12.07, -14.01, -2.02], ["Al", 14.09, -12.03, -2.02], ["Al", 16.08, -10.03, -2.0], ["Al", 18.09, -8.03, -2.01], ["Al", 16.08, -12.06, 0.01], ["Al", 18.07, -10.02, -0.01], ["Al", 20.11, -8.03, 0.0], ["Al", 6.04, -8.05, -10.05], ["Al", 8.01, -6.03, -10.06], ["Al", 10.02, -4.03, -10.04], ["Al", 6.03, -10.04, -8.06], ["Al", 8.02, -8.06, -8.06], ["Al", 10.0, -6.05, -8.02], ["Al", 12.06, -4.04, -8.01], ["Al", 14.08, -2.02, -8.02], ["Al", 16.07, -0.01, -8.04], ["Al", 6.05, -12.02, -6.04], ["Al", 8.03, -10.03, -6.0], ["Al", 10.04, -8.05, -6.03], ["Al", 12.06, -6.04, -6.03], ["Al", 14.09, -4.03, -6.01], ["Al", 16.08, -2.0, -5.99], ["Al", 8.04, -12.03, -4.01], ["Al", 10.06, -10.03, -4.01], ["Al", 12.06, -8.03, -4.02], ["Al", 14.07, -6.04, -3.99], ["Al", 16.08, -4.04, -4.0], ["Al", 8.04, -14.04, -2.02], ["Al", 10.06, -12.02, -2.01], ["Al", 12.07, -10.02, -2.01], ["Al", 14.07, -8.03, -2.01], ["Al", 16.08, -6.04, -1.99], ["Al", 18.08, -4.03, -2.01], ["Al", 8.05, -16.05, -0.03], ["Al", 10.06, -14.03, -0.01], ["Al", 12.07, -12.02, 0.0], ["Al", 14.08, -10.03, 0.0], ["Al", 16.09, -8.03, 0.02], ["Al", 18.09, -6.03, 0.03], ["Al", 14.08, -12.04, 2.02], ["Al", 16.09, -10.04, 2.02], ["Al", 18.11, -8.05, 2.03], ["Al", 4.0, -8.03, -8.05], ["Al", 6.04, -6.04, -8.03], ["Al", 8.02, -4.02, -8.02], ["Al", 6.02, -8.03, -6.02], ["Al", 8.03, -6.02, -6.0], ["Al", 10.05, -4.02, -6.01], ["Al", 12.06, -2.01, -6.0], ["Al", 14.09, -0.02, -5.98], ["Al", 6.03, -10.02, -4.01], ["Al", 8.05, -8.02, -3.99], ["Al", 10.06, -6.02, -4.01], ["Al", 12.08, -4.01, -4.01], ["Al", 14.1, -1.99, -4.01], ["Al", 6.05, -12.03, -2.02], ["Al", 8.04, -10.04, -2.0], ["Al", 10.06, -8.02, -2.01], ["Al", 12.07, -6.02, -2.0], ["Al", 14.08, -4.01, -2.0], ["Al", 16.08, -2.0, -2.0], ["Al", 8.05, -12.03, -0.01], ["Al", 10.06, -10.03, 0.0], ["Al", 12.07, -8.02, 0.0], ["Al", 14.07, -6.02, 0.01], ["Al", 16.08, -4.02, 0.02], ["Al", 8.05, -14.06, 2.0], ["Al", 10.05, -12.05, 2.01], ["Al", 12.06, -10.03, 2.0], ["Al", 14.08, -8.04, 2.0], ["Al", 16.1, -6.03, 2.04], ["Al", 18.09, -4.04, 2.03], ["Al", 14.05, -10.03, 4.03], ["Al", 16.1, -8.05, 4.02], ["Al", 18.11, -6.04, 4.05], ["Al", 4.0, -6.03, -6.0], ["Al", 6.02, -4.02, -5.99], ["Al", 8.03, -2.01, -6.0], ["Al", 3.99, -8.01, -4.03], ["Al", 6.04, -6.01, -3.99], ["Al", 8.05, -4.01, -3.99], ["Al", 10.04, -2.01, -4.0], ["Al", 12.03, -0.01, -4.02], ["Al", 14.13, 1.98, -4.0], ["Al", 6.03, -8.02, -2.01], ["Al", 8.05, -6.01, -1.99], ["Al", 10.08, -4.02, -2.0], ["Al", 12.09, -1.98, -2.02], ["Al", 14.12, 0.01, -2.01], ["Al", 6.04, -10.03, 0.0], ["Al", 8.04, -8.02, 0.01], ["Al", 10.05, -6.03, 0.01], ["Al", 12.09, -4.02, -0.01], ["Al", 14.09, -2.0, 0.02], ["Al", 16.11, -0.01, 0.06], ["Al", 6.05, -12.04, 2.01], ["Al", 8.05, -10.04, 2.0], ["Al", 10.04, -8.02, 2.0], ["Al", 12.07, -6.03, 2.0], ["Al", 14.08, -4.04, 2.02], ["Al", 16.09, -2.03, 2.04], ["Al", 8.05, -12.04, 4.02], ["Al", 10.05, -10.03, 4.03], ["Al", 12.05, -8.04, 4.0], ["Al", 14.06, -6.04, 4.02], ["Al", 16.09, -4.03, 4.04], ["Al", 14.04, -8.02, 6.03], ["Al", 16.08, -6.05, 6.02], ["Al", 18.1, -4.02, 6.06], ["Al", 2.04, -4.04, -5.97], ["Al", 3.99, -4.0, -3.96], ["Al", 6.01, -2.01, -3.96], ["Al", 8.02, 0.01, -3.96], ["Al", 4.0, -6.05, -2.03], ["Al", 6.01, -3.99, -1.99], ["Al", 8.07, -2.02, -1.98], ["Al", 10.05, 0.03, -2.01], ["Al", 12.08, 1.98, -2.05], ["Al", 14.05, 3.99, -1.99], ["Al", 4.01, -8.04, 0.0], ["Al", 6.02, -6.02, 0.0], ["Al", 8.04, -4.0, 0.01], ["Al", 10.11, -2.0, -0.01], ["Al", 12.09, 0.03, 0.0], ["Al", 14.08, 2.01, 0.01], ["Al", 6.05, -8.04, 2.01], ["Al", 8.03, -6.01, 2.01], ["Al", 10.06, -4.03, 2.01], ["Al", 12.08, -2.03, 2.0], ["Al", 14.07, 0.03, 2.02], ["Al", 6.07, -10.03, 4.02], ["Al", 8.06, -8.02, 4.03], ["Al", 10.06, -6.04, 4.02], ["Al", 12.07, -4.04, 4.02], ["Al", 14.08, -2.0, 4.01], ["Al", 16.09, 0.0, 4.01], ["Al", 6.08, -11.99, 6.07], ["Al", 8.06, -10.02, 6.07], ["Al", 10.07, -8.03, 6.07], ["Al", 12.06, -6.04, 6.05], ["Al", 14.06, -4.02, 6.03], ["Al", 16.08, -2.0, 6.01], ["Al", 14.06, -6.05, 8.02], ["Al", 16.06, -4.02, 8.03], ["Al", 2.07, -4.0, -2.02], ["Al", 6.02, 0.02, -1.94], ["Al", 4.04, -4.02, 0.0], ["Al", 6.01, -1.97, 0.01], ["Al", 8.06, 0.01, -0.01], ["Al", 10.05, 2.0, 0.0], ["Al", 12.02, 3.96, -0.01], ["Al", 4.05, -6.06, 2.03], ["Al", 6.03, -3.98, 1.99], ["Al", 8.08, -1.98, 1.99], ["Al", 10.09, 0.04, 2.01], ["Al", 4.04, -8.04, 4.04], ["Al", 6.05, -6.01, 4.01], ["Al", 8.05, -4.0, 4.01], ["Al", 10.08, -2.0, 4.0], ["Al", 12.07, 0.02, 3.98], ["Al", 6.05, -8.02, 6.04], ["Al", 8.06, -6.01, 6.03], ["Al", 10.06, -4.01, 6.04], ["Al", 12.07, -1.99, 6.02], ["Al", 6.05, -10.04, 8.07], ["Al", 8.02, -8.01, 8.07], ["Al", 10.08, -6.03, 8.04], ["Al", 2.03, -2.0, 0.01], ["Al", 6.01, 1.96, -0.02], ["Al", 2.07, -4.0, 2.01], ["Al", 5.97, -0.02, 1.97], ["Al", 4.04, -3.98, 3.98], ["Al", 4.03, -6.01, 6.02], ["Al", 4.02, -8.03, 8.02], ["Al", 18.05, -4.04, 10.04], ["Ti", 16.09, -0.02, -3.98], ["Ti", 12.09, -8.02, 8.05], ["Ti", 4.04, -1.98, -1.93], ["Ti", 12.06, 2.0, 1.97], ["Ti", 3.97, 0.03, 0.02], ["Ti", 4.0, -2.02, 1.95]]}, "run_times": ["relaxations with the learned potential PET-MAD, and not DFT, 4 runs (208 atoms): 24 to 49 s each on 4 vCPUs (AMD EPYC, Intel Xeon).", "PBEsol relaxation, in VASP, 4 runs (208 atoms): 243 to 1,295 s each on 32 vCPUs (AMD EPYC, Intel Xeon).", "r²SCAN single point with optical matrix elements, in VASP, 6 runs (208 atoms): 614 to 1,908 s each on 32 vCPUs (AMD EPYC).", "PBEsol single point with optical matrix elements, in VASP, 6 runs (208 atoms): 307 to 1,084 s each on 32 vCPUs (AMD EPYC, Intel Xeon).", "LDA single point with optical matrix elements, in VASP, 6 runs (208 atoms): 200 to 1,461 s each on 32 vCPUs (AMD EPYC)."]}